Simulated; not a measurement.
{"what": "Modifying a surface, as before an etch: added F, on bare NiSi(010), in the setting Pnma, whose b is the shortest axis", "coverage": "8 F atoms in the cell, which is 7.1 per nm², or 2 for each (1×1) cell of the unreconstructed face", "series": "The coverage changes, through 1, 4, 8, 12, 16, 24 and 32 in the cell.", "method": "Plane-wave PAW DFT in our DFT code, with a smooth cutoff centred on 570 eV, a shifted 3×3 mesh, a dipole correction, and Gaussian smearing of 0.2 eV, extrapolated to zero. Slabs and gases were relaxed in r²SCAN+rVV10. RPBE and rev-vdW-DF2 are single points on the r²SCAN+rVV10 structures and lattice, and of those only rev-vdW-DF2 has dispersion. The cell keeps the untreated lattice, so a modified layer can be strained. Energies have no zero-point, thermal or spin–orbit terms, and none is a barrier. Each slab's energy had a search for lower electronic states, spin-polarised ones included. Each gas is the lowest of a few shapes, in each functional's own lowest spin, which needn't be the measured ground state.", "starting_surface": "Ni₄₀Si₄₀, over 112.9 Å². The slab was cut from the bulk crystal, with 5 atomic layers. The lowest 2 are held at the bulk's places. This five-layer slab takes a (1×2) distortion of up to 0.5 Å, which is calculated and not a measured one, and an adsorbate can change it.", "search": "Basin hopping with short anneals, on the learned potentials PET-MAD-XS and PET-MAD-S (1.6), which have no spin, tried 7,981 structures, with the added atoms on the surface, in its bonds and beneath it. From the lowest, 200 more were tried on another learned potential. The lowest structures with other added elements were also tried here, first on a learned potential. The surface's own atoms could move, but none was added or lost. A structure didn't count if a molecule had come off, if two like added atoms had bonded, if one lay among the held atoms, or if it stood over 6 Å above the starting top. DFT calculated 20 of them and relaxed 1, with PET-MAD-S choosing the optimiser's steps. DFT ranked them without spin, apart from the few that had a search for lower states, and then tried 2 of the others again with spin. The lowest in this cell needn't be the real surface's form, nor one that it can reach.", "known_errors": "This surface's values haven't been checked against measurements. On elemental metals, r²SCAN+rVV10 overbound 14 measured adatoms by a mean 12% of their bonds (0.41 eV), and RPBE erred by 5%. Against nine measured enthalpies of reactions among main-group gases, the bare electronic energies were off by a mean 2% (0.16 eV) in r²SCAN+rVV10, 8% in RPBE, 5% in rev-vdW-DF2 and 2% in HSE06. Against four of tungsten's fluorides, which also lack spin–orbit coupling, r²SCAN+rVV10 overbound by a mean 7% (0.9 eV). Removal energies haven't been checked against measurements, and aren't etch rates. They can jump by several eV between coverages, with how well the hole heals. Of about 1,600 whose remaining atoms another calculation also reached, a fifth were over 10% lower with the rest in its lowest known form. RPBE's removal energies can be far below the others'. In one test each on Si, TiN and HfO₂, relaxing the slabs in RPBE at its own volume raised them by 1, 5 and 19% (up to 0.65 eV), which closed under a fifth of that difference. A second search, twice as hard and from another seed, ended over 0.05 eV a cell above or below the first in 3 of 78 plain overlayers, and in 33 of 76 rebuilt layers. Those 33 differed by a median 3% of the mean reaction energy (0.04 eV), and four by over 10%. On the same structures and one k-point, VASP differed from our DFT code by a mean 0.7% in both 173 reaction energies (0.01 eV) and 100 removal energies (0.03 eV). Lower structures can still have been missed. A rebuilt layer's shift of levels depends on the structure that its search ended in, which all the methods share. In 76 such layers a second search moved it by a mean 22% (0.24 eV) in r²SCAN+rVV10, and by up to 2 eV, with a change of sign. It moved 78 plain overlayers' shifts by a mean 4%, and seven of those by 0.05 to 0.5 eV.", "lowest_structure_in_r²SCAN+rVV10": "Back bonds broken in the cell: 4. Added atoms that lie beneath a neighbour: 0.", "reaction_energies_eV (negative is downhill)": [{"reaction": "1/2 F₂(g) → F(surface)", "mean_from_the_starting_surface": {"r²SCAN+rVV10": -4.5, "RPBE": -3.82, "rev-vdW-DF2": -4.17}, "methods_on_its_sign": "they agree", "mean_from_4_to_8_in_the_cell": {"r²SCAN+rVV10": -4.34, "RPBE": -3.53, "rev-vdW-DF2": -3.98}}, {"reaction": "F(g) → F(surface)", "mean_from_the_starting_surface": {"r²SCAN+rVV10": -5.36, "RPBE": -4.8, "rev-vdW-DF2": -5.35}, "methods_on_its_sign": "they agree"}, {"reaction": "HF(g) → F(surface) + 1/2 H₂(g)", "mean_from_the_starting_surface": {"r²SCAN+rVV10": -1.69, "RPBE": -1.12, "rev-vdW-DF2": -1.46}, "methods_on_its_sign": "they agree"}], "taking_off_an_atom": {"about": "The energy to take one atom of the surface into the gas, alone or with ligands from within 5 Å. PET-MAD-S ranked up to 12 unlike atoms that have enough within that reach, mostly with only their own and the nearest others, and DFT relaxed what the easiest of those left behind. That had no further search, so each value is an upper bound on its reaction's energy in this cell. A lone atom was taken from a modified site. Bonds and moves are net changes, since a like atom can drop into the hole. Only these products were tried.", "from_this_surface": [{"leaves_as": "NiF₂(g)", "its_unpaired_electrons_in_r²SCAN+rVV10": 2, "energy_eV": {"r²SCAN+rVV10": 6.51, "RPBE": 5.23, "rev-vdW-DF2": 6.33}, "methods_on_the_sign": "they agree", "bonds_cut": {"Ni–Si": 4, "Si–F": 2}, "its_ligands": "It had none of its 2 ligands, and took 2 from other atoms.", "atoms_tried": 2, "largest_move_of_the_rest_Å": 0.45}], "from_the_starting_surface": [{"leaves_as": "Ni(g)", "its_unpaired_electrons_in_r²SCAN+rVV10": 2, "energy_eV": {"r²SCAN+rVV10": 5.79, "RPBE": 5.2, "rev-vdW-DF2": 5.89}, "methods_on_the_sign": "they agree", "bonds_cut": {"Ni–Si": 4}, "atoms_tried": 3, "largest_move_of_the_rest_Å": 0.39, "with_the_rest_in_its_lowest_known_form": {"about": "Another calculation reached a lower structure of the remaining atoms, by taking NiO off the surface with added O (1 in the cell). Getting there from this one may take several hops, which weren't calculated.", "energy_eV": {"r²SCAN+rVV10": 5.63, "RPBE": 5.11, "rev-vdW-DF2": 5.75}}}]}, "the_modified_layer": {"about": "All in r²SCAN+rVV10, as means over each group. For the surface's own atoms, two numbers are the values before and after the modification. Bonds are judged by distance. A back bond joins two of the starting surface's atoms, other than H and terminal groups, and counts as broken once it's 25% longer or another atom has gone into it. ICOHP (more negative for a stronger covalent bond, and not a bond energy) and the bond order ICOBI come from our DFT code's own, still provisional projection, and compare only between bonds of the same elements. Bader's charges are left out where their basins are in doubt. Löwdin's depend on the projection, and show only trends.", "added_atoms": [{"atoms": "8 F, bonded to 1 Si", "height_over_those_Å": 1.47, "Bader_charge_e": -0.87, "Löwdin_charge_e": -0.45, "F–Si": {"length_Å": 1.596, "ICOHP_eV": -8.07, "ICOBI": 0.63}}], "lowest_and_highest_added_atom_over_the_starting_top_Å": [1.49, 1.49], "mean_distance_to_the_nearest_like_added_atom_Å": {"F": 2.67}, "the_surface's_atoms": [{"atoms": "8 Si, bonded to 1 F of the added atoms", "rise_Å": 0.04, "Bader_charge_e": [0.29, 1.27], "change_of_Löwdin_charge_e": 0.61, "back_bonds_an_atom": {"before": 5.0, "kept": 4.5, "broken": 0.5}, "kept_back_bonds": {"to": "Ni, Si", "length_Å": [2.365, 2.328], "ICOHP_eV": [-2.22, -2.41], "ICOBI": [0.362, 0.355]}}], "broken_back_bonds_in_the_cell": 4}, "levels_eV": {"work_function_before_and_after": {"r²SCAN+rVV10": [4.78, 6.16], "RPBE": [4.55, 5.88], "rev-vdW-DF2": [4.87, 6.24]}, "its_change": {"r²SCAN+rVV10": 1.38, "RPBE": 1.33, "rev-vdW-DF2": 1.37}}, "other_structures": {"others_that_r²SCAN+rVV10_relaxed_to_within_0.01_to_0.2_eV_a_cell": 0}, "structure": {"about": "Relaxed in r²SCAN+rVV10, in Cartesian Å, and without its 32 deepest atoms.", "cell": [[10.179, 0.0, 0.0], [0.0, 11.095, 0.0], [0.0, 0.0, 26.0]], "added": ["F 6.82 7.33 10.11", "F 1.73 7.33 10.11", "F 6.82 1.79 10.11", "F 1.73 1.79 10.11", "F 4.28 6.54 10.11", "F 9.37 0.99 10.11", "F 4.28 0.99 10.11", "F 9.37 6.54 10.11"], "others": ["Si 1.61 7.94 8.64", "Si 6.70 7.94 8.64", "Si 1.61 2.39 8.64", "Si 6.70 2.39 8.64", "Si 4.16 5.93 8.64", "Si 9.25 0.38 8.64", "Si 4.16 0.38 8.64", "Si 9.25 5.93 8.64", "Ni 2.45 4.48 8.38", "Ni 2.45 10.02 8.38", "Ni 7.54 4.48 8.38", "Ni 7.54 10.02 8.38", "Ni 10.09 3.85 8.38", "Ni 5.00 3.85 8.38", "Ni 5.00 9.39 8.38", "Ni 10.09 9.39 8.38", "Ni 0.06 1.71 7.02", "Ni 0.06 7.26 7.02", "Ni 5.15 1.71 7.02", "Ni 5.15 7.26 7.02", "Ni 2.60 6.61 7.02", "Ni 7.69 1.07 7.02", "Ni 7.69 6.61 7.02", "Ni 2.60 1.07 7.02", "Si 0.90 5.16 6.97", "Si 0.90 10.71 6.97", "Si 5.99 5.16 6.97", "Si 5.99 10.71 6.97", "Si 3.45 3.16 6.97", "Si 3.45 8.71 6.97", "Si 8.54 3.16 6.97", "Si 8.54 8.71 6.97", "Ni 5.04 3.82 5.35", "Ni 5.04 9.37 5.35", "Ni 10.13 3.82 5.35", "Ni 10.13 9.37 5.35", "Ni 2.50 4.50 5.35", "Ni 2.50 10.05 5.35", "Ni 7.58 4.50 5.35", "Ni 7.58 10.05 5.35", "Si 1.63 2.31 5.33", "Si 1.63 7.86 5.33", "Si 6.72 2.31 5.33", "Si 6.72 7.86 5.33", "Si 4.18 0.47 5.33", "Si 4.18 6.01 5.33", "Si 9.27 0.47 5.33", "Si 9.27 6.01 5.33"]}, "second_search": {"method": "A random sample of series was searched again, twice as hard and from another seed, with the same DFT. The rest of this record is the first search's.", "lowest_structure_in_r²SCAN+rVV10": "Back bonds broken in the cell: 4. Added atoms that lie beneath a neighbour: 0.", "mean_energy_of 1/2 F₂(g) → F(surface), eV": {"r²SCAN+rVV10": -4.5, "RPBE": -3.82, "rev-vdW-DF2": -4.17}, "change_of_the_work_function_eV": {"r²SCAN+rVV10": 1.38, "RPBE": 1.33, "rev-vdW-DF2": 1.37}}, "run_times": ["r²SCAN+rVV10 relaxation of the starting surface in our DFT code, with other functionals' single points (80 atoms): 3,146 s on 16 vCPUs (Intel Xeon).", "r²SCAN+rVV10 relaxations of a gas in our DFT code, with other functionals' single points, 6 runs (1 to 3 atoms): 29 to 2,319 s each on 8 vCPUs (AMD EPYC, Intel Xeon).", "r²SCAN+rVV10 relaxations with the treatment undone, in our DFT code (80 atoms): 581 s on 32 vCPUs (Intel Xeon).", "r²SCAN+rVV10 relaxations of the surfaces that products leave behind, in our DFT code, with other functionals' single points, 2 runs (79 to 85 atoms): 734 to 815 s each on 32 vCPUs (AMD EPYC, Intel Xeon).", "basin hopping on the learned potentials PET-MAD-XS and PET-MAD-S (1.6), 4 runs (88 atoms): 1,161 to 3,477 s each on 16 vCPUs (AMD EPYC, Intel Xeon).", "random changes to structures, with no calculation, 2 runs: 5 to 6 s each on 4 vCPUs (AMD EPYC, Intel Xeon).", "relaxations with a learned potential, and not DFT, 3 runs (88 atoms): 1 to 28 s each on one shared H100.", "r²SCAN+rVV10 relaxations of a coverage's candidates in our DFT code, with other functionals' single points, 3 runs (88 atoms): 1,309 to 3,528 s each on 32 vCPUs (AMD EPYC, AMD EPYC 9755, Intel Xeon)."]}